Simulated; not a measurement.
{"formula": "BiPaS4", "space_group": "P2/m", "property": "electric field gradients and quadrupole couplings", "method": {"name": "r²SCAN+rVV10", "program": "dft", "known_error": "In our tests on 74 crystals, 83 quadrupole couplings of various elements lay typically 10% from the measured ones, and within 25% four times in five, though small ones can be far off."}, "notes": ["The gradients are for atoms at rest. Vzz is the tensor's principal value of largest size. A coupling is the size of eQVzz/h, for the isotope's tabulated quadrupole moment Q (Stone, IAEA, INDC(NDS)-0833, 2021, and for Bi arXiv:2503.19488). A site's number counts its element's sites in the structure's order. The gradients are calculated with harder PAW data than usual, which can change the gradients at elements other than Bi by about a tenth.", "Spin–orbit coupling is left out, which can move the gradients at and beside Bi and Pa. In our tests it moved some heavy elements' by next to nothing, and Bi's in Bi₂Se₃ by over half.", "The remaining notes are on the crystal's structure and ground state.", "Few compounds of Pa have been made, so a missing competing phase is likelier than usual.", "Without spin–orbit coupling, the gap in r²SCAN+rVV10 of a compound of Pb, Bi or Po can be far wider than the real one, as it is in PbTe and Bi₂Te₃.", "With spin–orbit coupling a gap in r²SCAN+rVV10 is usually too narrow, so it needn't be nearer the real one than the gap without."], "values": {"sites": {"Bi": {"Vzz_1e21_V_per_m2": 9.87, "asymmetry": 0.03, "Vzz_axis": "along c", "isotope": "209Bi", "quadrupole_coupling_size_MHz": 101, "highest_NQR_line_MHz": 16.8}, "Pa": {"Vzz_1e21_V_per_m2": 25.6, "asymmetry": 0.11}, "S1": {"Vzz_1e21_V_per_m2": 5.33, "asymmetry": 0.03, "isotope": "33S", "quadrupole_coupling_size_MHz": 8.94, "highest_NQR_line_MHz": 4.47}, "S2": {"Vzz_1e21_V_per_m2": -6.48, "asymmetry": 0.13, "isotope": "33S", "quadrupole_coupling_size_MHz": 10.9, "highest_NQR_line_MHz": 5.45}}}, "structure": {"cell": {"a": 5.822, "b": 4.054, "c": 6.949, "beta": 90.07}, "sites": [["Bi", "1a", 0, 0, 0], ["Pa", "1f", 0, 0.5, 0.5], ["S", "2m", 0.2422, 0, 0.3504], ["S", "2n", 0.2482, 0.5, 0.8127]], "relaxed_in": "r²SCAN+rVV10", "starting_structure": "a calculated one from the Open Quantum Materials Database"}, "ground_state": {"method": "r²SCAN+rVV10", "program": "dft", "energy_above_hull_meV_per_atom": 38, "magnetic_order": "none"}, "notes_on_the_results": {"notes": ["By Löwdin's projections, Bi's p orbital along the axis of Vzz holds 0.67 electrons, and the two across it 0.71 each on average. These counts move charge from anions to cations, so they compare only between sites with like neighbours, and to about 0.03 electron. In our tests an imbalance of under 0.2 electron followed the gradient poorly."]}, "run_times": {"this_property": ["r²SCAN+rVV10 single point with electric field gradients (6 atoms, 224 k-points, 800 eV cutoff): 1.8 min on 4 vCPUs (Intel Xeon).", "r²SCAN+rVV10 single point (6 atoms, 224 k-points): 35 s on 4 vCPUs (Intel Xeon).", "Together these used 9.4 vCPU-minutes."]}}